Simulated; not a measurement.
{"formula": "Hf2Ni5Cu2", "space_group": "C2/m", "property": "electric field gradients and quadrupole couplings", "method": {"name": "r²SCAN", "program": "our DFT code", "known_error": "In our tests on 74 crystals, 83 quadrupole couplings of various elements lay typically 10% from the measured ones, and within 25% four times in five, though small ones can be far off."}, "notes": ["The gradients are for atoms at rest. Vzz is the tensor's principal value of largest size. A coupling is the size of eQVzz/h, for the isotope's tabulated quadrupole moment Q (Stone, IAEA, INDC(NDS)-0833, 2021). A site's number counts its element's sites in the structure's order.", "Spin–orbit coupling is left out, which can move the gradients at and beside Hf. In our tests it moved some heavy elements' by next to nothing, and Bi's in Bi₂Se₃ by over half."], "caution": "Some of these results are doubtful; see the notes after them.", "values": {"sites": {"Hf": {"Vzz_1e21_V_per_m2": 8.93, "asymmetry": 0.9, "isotope": "177Hf", "quadrupole_coupling_size_MHz": 728, "highest_NQR_line_MHz": 142}, "Ni1": {"Vzz_1e21_V_per_m2": -3.89, "asymmetry": 0.58, "isotope": "61Ni", "quadrupole_coupling_size_MHz": 15.2, "highest_NQR_line_MHz": 8.04}, "Ni2": {"Vzz_1e21_V_per_m2": -2.81, "asymmetry": 0.71, "isotope": "61Ni", "quadrupole_coupling_size_MHz": 11.0, "highest_NQR_line_MHz": 5.95}, "Cu": {"Vzz_1e21_V_per_m2": 4.07, "asymmetry": 0.83, "Vzz_axis": "at 50° to its shortest bond (to Cu)", "isotope": "63Cu", "quadrupole_coupling_size_MHz": 21.7, "highest_NQR_line_MHz": 12.0}}}, "structure": {"cell": {"a": 4.599, "b": 8.256, "c": 6.317, "beta": 107.22}, "sites": [["Hf", "4i", 0.38, 0, 0.7187], ["Ni", "2a", 0, 0, 0], ["Ni", "8j", 0.1408, 0.1625, 0.347], ["Cu", "4e", 0.25, 0.25, 0]], "relaxed_in": "r²SCAN", "starting_structure": "a calculated one, made by putting other elements into a structure from the Materials Project or the Crystallography Open Database and relaxing it with the learned potential PET-OMat"}, "ground_state": {"method": "r²SCAN", "program": "our DFT code", "energy_above_hull_meV_per_atom": 40, "magnetic_order": "none"}, "notes_on_the_results": {"notes": ["By Löwdin's projections, Cu's d orbitals hold 9.70 electrons, and dxy + dx²−y² − (dxz + dyz)/2 − dz² is +0.01, with z along the axis of Vzz. These counts move charge from anions to cations, so they compare only between sites with like neighbours, and to about 0.03 electron. A positive imbalance makes Vzz more positive, but uneven p orbitals, which aren't counted, often outweigh it.", "The gradient at Ni1 and Ni2 is less sure than the known error says. In our repeats of gradients over 0.3 × 10²¹ V/m² that passed our other checks, our DFT code's and VASP's sizes differed by over a quarter at 17 of 48 sites of Ni and 12 of 44 of Ir, against 4% of all others.", "At Hf, Ni1 and Ni2, a coarser mesh of k-points may change the gradient by up to a quarter, or by 0.04 × 10²¹ V/m² where it is small.", "Where the asymmetry is near 1, Vzz's sign and axis say little."]}, "run_times": {"this_property": ["Our DFT code, r²SCAN single point with electric field gradients, 2 runs (9 atoms): 35 s (1,728 k-points) and 62 s (3,300 k-points) on 16 vCPUs (AMD EPYC).", "Our DFT code, r²SCAN single point (9 atoms, 756 k-points): 30 s on 16 vCPUs (AMD EPYC).", "Together these used 34 vCPU-minutes."]}}